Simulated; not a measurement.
{"material": "amorphous SiO₂/largely crystalline HfO₂ with an oxide layer of 75% Zr and 25% Y", "family": "dipole layers between amorphous silica and largely crystalline hafnia", "design": {"dopant": "Y", "codopant": "Zr", "share": 75}, "added_cations_1e14_per_cm2": {"Y": 1.81, "Zr": 5.44}, "method": "Learned potentials made this structure. NEP89 quenched the two films, and PET-MAD relaxed them, and then, with every mass set to 25 u, melted the middle of the stack at 5000 K, held it at 3200 K for 4.5 ps, cooled it to 1400 K in 9 ps and then to 100 K, and relaxed it. r²SCAN at 500 eV (PAW, Γ point, dipole correction) then relaxed it for up to 12 steps, towards 0.12 eV/Å. Atoms tagged 0 stayed where the potentials put them, and those tagged 2 moved as one body. The undoped stacks' and crystalline oxides' values were calculated beforehand in the DFT code, with the same PAW files. A threshold shift is the vacuum step of a blank, which is the same stack with a layer of HfO₂, less this stack's.", "check_against_measurements": "This method missed its check: for six elements, differences between mean shifts were 0.32 V off, where 0.25 was allowed and predicting no change gives 0.44. That supports a large change's direction, and not its size. The other quantities are unchecked. Measured with Y alone, in other stacks: −0.14 V for 0.1 nm of its oxide, and −0.22 V for 0.7 nm (Zheng et al., IEEE Transactions on Electron Devices, 2022). No measured shift was compared for Zr.", "limits": "There is no silicon channel, gate metal or fixed charge, and the layer was put at the interface by hand. The potentials have no explicit long-range electrostatics. PET-MAD's energies favour large dipoles more than r²SCAN's do, so it probably exaggerates differences between layers. The slab's free faces can set its gap. The melt's height is fixed by an assumed volume for each oxide, which the added thickness mostly repeats.", "note": "This is one small glass. Its step scatters from glass to glass by 0.6 to 1.2 V, depending on the layer, so only the mean of many is a prediction. A state's shares are as the DFT code divides it among the atoms, and another division would give other shares.", "zero_of_the_shifts": "The blank only adds HfO₂ to HfO₂, which should shift nothing, yet its vacuum step lies 0.26 ± 0.05 V from that of the stack with no layer, for an unknown cause. So the zero of these shifts is unsure by about that much, and those from the blank were mostly more negative than the measured ones. This layer's mean shift is negative from the blank and positive from the stack with no layer, so the calculation doesn't show which way it moves a threshold.", "threshold_shift_of_all_cells_V": {"mean": -0.12, "standard_error": 0.061, "cells": 127, "mean_from_the_stack_with_no_layer": 0.141}, "r2SCAN": {"vacuum_step_hafnia_less_silica_eV": -1.107, "slab_gap_eV": 3.582, "highest_filled_state_shares": {"Si": 0.0, "O": 0.95, "Hf": 0.05, "Zr": 0.0, "Y": 0.0}, "lowest_empty_state_shares": {"Si": 0.03, "O": 0.39, "Hf": 0.05, "Zr": 0.54, "Y": 0.01}, "threshold_shift_V": -0.868, "largest_force_left_eV_per_angstrom": 0.093, "dopants": {"Y": {"effective_coordination_number": 5.58, "oxygen_bond_angstrom": 2.283, "share_of_its_oxygens_on_Si": 0.73, "share_of_its_oxygens_on_Hf": 0.45}, "Zr": {"effective_coordination_number": 5.3, "oxygen_bond_angstrom": 2.078, "share_of_its_oxygens_on_Si": 0.37, "share_of_its_oxygens_on_Hf": 0.63}}, "Si_O_Si_bridges": 40, "oxygens_on_one_Si": 16, "O_O_bonds": 0}, "structure_from_the_learned_potentials": {"cell_angstrom": [10.5, 10.5, 29.0], "elements": "Si Si O O O Si O Si Si O O Si O O Si O O O O O O Si O O Si Si Si Si O O O Si O O O O Si O Si O O O O O Si O O O Si O O Si O Si O O Si O O O Si O Si O O O O O Si O Si O O O O Hf O Hf O Hf O O Hf O Hf Hf O O Hf O O O Hf O Hf O Hf O O O Hf O Hf O Hf Hf O Hf O O O O O O O O O O O O Hf O O O O Hf Hf O O Hf O O O Hf Hf Hf O Hf O O Hf O O O Zr O Zr O O O Y O O O O O Zr O O O Zr O O Zr O Y Zr", "tags": "01101100010001111011011010111101100111011111110010010011101000001100010021211111222212222112121221111122111221211121212122121212122221222111221111111111111111111111111", "positions_angstrom": [[5.265, 9.789, 6.104], [7.605, 5.722, 9.151], [2.013, 3.741, 15.551], [4.364, 3.748, 6.509], [8.583, 5.043, 10.232], [1.134, 5.739, 11.966], [2.082, 4.79, 7.16], [4.171, 7.804, 8.118], [0.012, 1.104, 6.831], [4.362, 0.641, 11.839], [4.382, 6.175, 7.837], [0.307, 8.926, 5.84], [2.952, 1.602, 7.314], [8.265, 3.208, 12.787], [9.763, 8.326, 11.138], [5.868, 2.225, 13.191], [8.314, 8.277, 11.872], [5.263, 8.869, 7.482], [9.729, 2.496, 10.373], [0.501, 1.936, 16.528], [6.665, 4.502, 8.63], [4.416, 7.932, 11.272], [1.82, 2.93, 9.05], [0.81, 10.486, 5.943], [0.47, 0.312, 16.944], [8.231, 9.89, 6.076], [0.548, 2.949, 15.126], [7.059, 7.242, 11.683], [2.333, 5.481, 10.901], [1.819, 0.325, 12.494], [0.596, 0.721, 8.329], [4.733, 1.01, 13.378], [0.468, 1.998, 13.895], [3.448, 6.298, 5.468], [4.139, 8.991, 5.178], [10.474, 9.678, 11.46], [2.933, 0.015, 11.413], [6.648, 2.728, 10.697], [2.056, 1.378, 8.647], [3.143, 8.855, 11.754], [9.492, 8.065, 9.608], [4.113, 5.442, 15.468], [6.821, 6.777, 10.135], [7.846, 0.766, 12.179], [9.863, 4.059, 10.176], [3.659, 1.734, 14.302], [1.498, 8.148, 5.048], [10.365, 4.466, 8.636], [7.154, 2.246, 12.144], [6.758, 9.815, 5.418], [2.825, 8.132, 7.259], [5.8, 3.459, 9.536], [8.307, 6.558, 7.929], [2.994, 7.885, 5.651], [4.214, 8.06, 9.682], [2.673, 0.479, 9.869], [3.804, 4.982, 11.414], [8.932, 0.849, 6.468], [0.338, 7.211, 11.782], [9.318, 9.075, 5.15], [3.603, 5.219, 6.729], [0.397, 2.699, 6.721], [4.455, 2.186, 7.116], [5.073, 0.924, 6.279], [4.552, 4.25, 10.189], [0.099, 4.573, 11.586], [5.297, 2.321, 8.515], [10.45, 8.149, 7.258], [1.056, 3.74, 7.829], [4.469, 6.417, 11.786], [9.045, 8.014, 8.087], [8.076, 9.159, 7.509], [2.033, 5.811, 23.892], [4.983, 10.244, 17.294], [9.028, 5.811, 23.888], [0.268, 5.578, 19.388], [7.398, 6.094, 12.751], [2.043, 6.095, 15.515], [9.906, 4.084, 15.049], [7.326, 0.988, 19.861], [9.022, 3.001, 23.948], [2.027, 0.56, 23.898], [0.28, 1.852, 23.526], [0.284, 0.599, 21.942], [7.466, 9.95, 13.801], [9.035, 9.69, 22.428], [9.033, 0.562, 23.9], [0.279, 3.325, 22.14], [3.781, 7.1, 23.524], [5.141, 2.647, 16.464], [5.207, 7.604, 16.963], [5.53, 8.25, 23.951], [7.082, 5.788, 19.732], [5.526, 0.56, 23.884], [6.41, 1.05, 16.628], [7.288, 0.593, 21.942], [2.031, 4.438, 22.421], [3.665, 8.818, 18.861], [8.954, 2.053, 20.21], [8.883, 9.896, 20.367], [5.25, 3.256, 18.582], [7.221, 8.4, 14.997], [9.026, 4.436, 22.422], [7.266, 5.847, 21.942], [3.509, 6.618, 19.05], [3.826, 0.373, 19.716], [8.149, 6.148, 15.672], [5.524, 4.44, 22.425], [2.033, 3.002, 23.949], [7.695, 7.582, 18.624], [2.031, 8.253, 23.95], [1.893, 10.192, 16.575], [1.972, 0.106, 20.315], [5.405, 1.782, 19.994], [7.285, 8.571, 22.139], [8.943, 5.009, 20.1], [5.526, 5.808, 23.903], [7.422, 10.175, 18.174], [3.768, 0.591, 21.937], [1.019, 3.284, 19.416], [5.531, 9.682, 22.421], [5.523, 3.001, 23.949], [2.588, 7.114, 17.277], [3.782, 8.567, 22.131], [5.403, 7.027, 19.703], [3.776, 1.851, 23.518], [2.114, 3.456, 17.722], [3.778, 3.315, 22.123], [5.736, 4.399, 20.244], [7.28, 7.1, 23.526], [0.284, 8.571, 22.129], [0.285, 5.848, 21.937], [7.273, 3.321, 22.13], [0.317, 1.538, 20.123], [0.283, 7.104, 23.52], [2.032, 9.688, 22.423], [3.785, 5.844, 21.94], [5.915, 8.708, 18.568], [6.44, 5.027, 17.86], [9.828, 9.601, 16.692], [7.276, 1.854, 23.52], [9.036, 8.25, 23.952], [5.667, 9.84, 20.255], [7.739, 0.784, 15.213], [4.447, 3.599, 14.588], [5.864, 8.39, 11.89], [9.26, 8.988, 18.711], [0.38, 7.209, 15.122], [10.431, 7.458, 18.942], [3.664, 4.651, 18.225], [10.186, 1.277, 12.067], [3.364, 1.998, 18.513], [0.939, 5.113, 17.515], [5.463, 10.305, 14.145], [1.731, 5.856, 13.443], [7.03, 2.205, 18.143], [3.432, 8.868, 16.605], [9.56, 9.3, 13.999], [3.865, 4.1, 12.739], [6.416, 4.395, 14.786], [8.242, 4.761, 14.061], [0.07, 0.383, 18.513], [2.08, 5.868, 20.113], [9.136, 8.03, 15.492], [2.858, 8.029, 14.873], [1.253, 8.74, 13.414], [6.15, 5.991, 16.152]]}, "structure_after_r2SCAN": {"cell_angstrom": [10.5, 10.5, 29.0], "elements": "Si Si O O O Si O Si Si O O Si O O Si O O O O O O Si O O Si Si Si Si O O O Si O O O O Si O Si O O O O O Si O O O Si O O Si O Si O O Si O O O Si O Si O O O O O Si O Si O O O O Hf O Hf O Hf O O Hf O Hf Hf O O Hf O O O Hf O Hf O Hf O O O Hf O Hf O Hf Hf O Hf O O O O O O O O O O O O Hf O O O O Hf Hf O O Hf O O O Hf Hf Hf O Hf O O Hf O O O Zr O Zr O O O Y O O O O O Zr O O O Zr O O Zr O Y Zr", "tags": "01101100010001111011011010111101100111011111110010010011101000001100010021211111222212222112121221111122111221211121212122121212122221222111221111111111111111111111111", "positions_angstrom": [[5.265, 9.789, 6.104], [7.572, 5.752, 9.143], [1.94, 4.209, 15.462], [4.364, 3.748, 6.509], [8.564, 5.128, 10.237], [1.095, 5.98, 11.943], [2.082, 4.79, 7.16], [4.171, 7.804, 8.118], [0.012, 1.104, 6.831], [4.179, 1.062, 11.859], [4.382, 6.175, 7.837], [0.307, 8.926, 5.84], [2.952, 1.602, 7.314], [8.14, 3.464, 12.837], [9.721, 8.518, 11.075], [5.749, 2.527, 13.268], [8.24, 8.511, 11.7], [5.263, 8.869, 7.482], [9.693, 2.616, 10.446], [0.323, 2.467, 16.393], [6.665, 4.502, 8.63], [4.351, 8.097, 11.249], [1.823, 2.933, 9.046], [0.81, 10.486, 5.943], [0.26, 0.846, 16.785], [8.231, 9.89, 6.076], [0.501, 3.409, 14.98], [7.014, 7.465, 11.557], [2.295, 5.767, 10.856], [1.736, 0.5, 12.534], [0.596, 0.721, 8.329], [4.537, 1.385, 13.413], [0.461, 2.411, 13.786], [3.448, 6.298, 5.468], [4.139, 8.991, 5.178], [10.411, 9.878, 11.405], [2.868, 0.218, 11.452], [6.531, 2.878, 10.749], [2.056, 1.378, 8.647], [3.148, 9.08, 11.764], [9.549, 8.105, 9.573], [3.997, 5.992, 15.376], [6.773, 6.866, 10.057], [7.678, 0.993, 12.268], [9.864, 4.169, 10.194], [3.551, 2.139, 14.399], [1.498, 8.148, 5.048], [10.365, 4.466, 8.636], [7.027, 2.492, 12.222], [6.758, 9.815, 5.418], [2.825, 8.132, 7.259], [5.72, 3.524, 9.523], [8.307, 6.558, 7.929], [2.994, 7.885, 5.651], [4.12, 8.118, 9.665], [2.663, 0.501, 9.867], [3.743, 5.178, 11.335], [8.932, 0.849, 6.468], [0.246, 7.415, 11.776], [9.318, 9.075, 5.15], [3.603, 5.219, 6.729], [0.397, 2.699, 6.721], [4.455, 2.186, 7.116], [5.073, 0.924, 6.279], [4.479, 4.39, 10.122], [0.125, 4.76, 11.55], [5.297, 2.321, 8.515], [10.45, 8.149, 7.258], [1.056, 3.74, 7.829], [4.462, 6.581, 11.769], [9.045, 8.014, 8.087], [8.076, 9.159, 7.509], [1.776, 6.697, 23.768], [4.751, 10.907, 17.199], [8.772, 6.697, 23.764], [0.021, 6.213, 19.153], [7.346, 6.381, 12.684], [1.942, 6.572, 15.511], [9.875, 4.547, 14.891], [7.094, 1.737, 19.736], [8.765, 3.887, 23.824], [1.771, 1.446, 23.774], [0.023, 2.738, 23.402], [0.027, 1.485, 21.818], [7.176, 10.225, 13.849], [8.778, 10.576, 22.304], [8.777, 1.448, 23.775], [0.022, 4.211, 22.015], [3.524, 7.987, 23.4], [4.909, 3.263, 16.444], [5.011, 8.243, 16.886], [5.273, 9.136, 23.827], [6.858, 6.53, 19.583], [5.269, 1.446, 23.76], [6.2, 1.67, 16.6], [7.032, 1.479, 21.818], [1.775, 5.324, 22.296], [3.439, 9.481, 18.754], [8.716, 2.811, 20.037], [8.687, 10.688, 20.233], [5.067, 4.002, 18.457], [6.973, 8.615, 15.048], [8.769, 5.322, 22.298], [7.01, 6.733, 21.818], [3.296, 7.252, 19.02], [3.575, 1.065, 19.607], [8.107, 6.51, 15.615], [5.267, 5.326, 22.3], [1.776, 3.889, 23.824], [7.46, 8.306, 18.516], [1.774, 9.139, 23.826], [1.648, 10.68, 16.389], [1.721, 0.782, 20.208], [5.165, 2.52, 19.831], [7.028, 9.457, 22.015], [8.713, 5.767, 19.975], [5.269, 6.694, 23.778], [7.193, 10.881, 18.074], [3.512, 1.477, 21.812], [0.705, 3.955, 19.217], [5.274, 10.568, 22.297], [5.266, 3.887, 23.824], [2.428, 7.706, 17.234], [3.525, 9.453, 22.007], [5.183, 7.754, 19.623], [3.519, 2.737, 23.394], [1.914, 4.043, 17.615], [3.521, 4.201, 21.999], [5.483, 5.177, 20.116], [7.023, 7.986, 23.402], [0.027, 9.457, 22.005], [0.028, 6.734, 21.813], [7.016, 4.207, 22.005], [0.035, 2.211, 19.931], [0.027, 7.99, 23.396], [1.775, 10.575, 22.298], [3.528, 6.73, 21.816], [5.664, 9.402, 18.479], [6.237, 5.772, 17.72], [9.585, 10.166, 16.559], [7.019, 2.74, 23.396], [8.779, 9.137, 23.827], [5.43, 10.6, 20.137], [7.441, 1.119, 15.186], [4.292, 4.08, 14.576], [5.811, 8.594, 11.785], [9.026, 9.692, 18.591], [0.279, 7.687, 15.07], [10.136, 8.069, 18.615], [3.42, 5.292, 18.143], [10.05, 1.431, 12.147], [3.081, 2.612, 18.404], [0.776, 5.732, 17.291], [5.172, 10.552, 14.066], [1.66, 6.208, 13.425], [6.858, 2.932, 18.024], [3.254, 9.439, 16.49], [9.261, 9.608, 13.952], [3.713, 4.306, 12.663], [6.248, 4.891, 14.752], [8.111, 5.096, 14.037], [-0.124, 0.974, 18.358], [1.788, 6.448, 19.989], [9.022, 8.388, 15.503], [2.739, 8.473, 14.805], [1.131, 8.976, 13.36], [6.016, 6.707, 15.935]]}, "run_times": ["melt and quench of 2 cells with the learned potential PET-MAD, 64 runs (167 atoms): 2,131 to 6,857 s each on 4 vCPUs (AMD EPYC, Intel Xeon).", "r²SCAN relaxation, 127 runs (167 atoms): 118 to 1,053 s each on 16 vCPUs (AMD EPYC, Intel Xeon).", "HSE06 single point, 4 runs (167 atoms): 379 to 1,100 s each on 16 vCPUs (AMD EPYC)."]}